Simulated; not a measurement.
{"formula": "Ca2Ta2O7", "space_group": "Cmcm", "property": "band gap under pressure", "method": {"name": "r²SCAN, from cells of slightly less and more volume with the shape and atoms relaxed, at 0 K", "program": "dft", "known_error": "In our tests of r²SCAN on nine mostly stiff crystals without moments, the gap's dE/d ln V was on average 1.0 eV from the measured one and its dE/dP 7 meV per GPa, though a soft crystal's error per GPa can be many times that."}, "notes": ["The slopes leave out spin–orbit coupling, which can change them.", "The remaining notes are on the crystal's structure and ground state.", "In a wide-gap oxide of Ti, V, Nb, Ta, Mo or W, the gap in r²SCAN is typically 0 to 15% below the measured edge of absorption, by our tests."], "caution": "The crystal's structure or ground state is in some doubt; see the notes after the results.", "values": {"gap_slope_with_pressure_meV_per_GPa": 14.7, "gap_slope_with_log_volume_eV": -2.16, "least_direct_gap_slope_with_log_volume_eV": -1.8, "hydrostatic_bulk_modulus_GPa": 147}, "structure": {"cell": {"a": 3.892, "b": 27.05, "c": 5.585}, "sites": [["Ca", "4c", 0, 0.2808, 0.25], ["Ca", "4c", 0, 0.5566, 0.25], ["Ta", "4c", 0, 0.1603, 0.25], ["Ta", "4c", 0, 0.9457, 0.25], ["O", "4a", 0, 0, 0], ["O", "4c", 0, 0.454, 0.25], ["O", "4c", 0, 0.6485, 0.25], ["O", "8f", 0, 0.099, 0.0142], ["O", "8f", 0, 0.2079, 0.0048]], "relaxed_in": "r²SCAN", "starting_structure": "a guess, made by putting other elements into another crystal's structure, and relaxing or resizing it with learned potentials"}, "ground_state": {"method": "r²SCAN", "program": "dft", "energy_above_hull_meV_per_atom": 36, "band_gap_eV": 3.42, "band_gap_with_spin_orbit_eV": 3.39, "magnetic_order": "none"}, "notes_on_the_results": {"notes": ["With 2% less and more volume (steps of 0.02 in ln V), and the shape and atoms relaxed, the pressure changes by +3.04 and −2.85 GPa, which is a bulk modulus of 147 GPa. Each 1% of volume changes a by 0.23%, b by 0.45% and c by 0.32%.", "The r²SCAN gap changes by +41 meV when squeezed and by −45 meV when stretched, so dE/d ln V is −2.16 eV and dE/dP is 14.7 meV per GPa.", "The least direct gap changes by +33 meV when squeezed and by −39 meV when stretched, so its dE/d ln V is −1.80 eV and its dE/dP is 12.2 meV per GPa.", "The remaining notes are on the crystal's structure and ground state.", "The crystal lies 36 meV per atom above another structure of this formula, one built by analogy with a form of Ca₂Nb₂O₇, in space group P2_1.", "Another structure of this formula, a measured one (COD 1001177) in space group Fd-3m, lies 21 meV per atom below the crystal."]}, "run_times": {"this_property": ["r²SCAN relaxation in a fixed cell, 6 runs (22 atoms, 160 k-points): from 15 s (1 step) to 36 s (7 steps) on 16 vCPUs (AMD EPYC), summing to 2.4 min.", "r²SCAN single point with band energies, 3 runs (22 atoms, 40 k-points, bands at 34 k-points): 9 to 13 s each on 16 vCPUs (AMD EPYC), summing to 32 s.", "Together these used 47 vCPU-minutes."]}}